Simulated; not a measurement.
{"formula": "AgGeF5", "space_group": "C2/c", "property": "orbital make-up of the electronic states", "method": {"name": "r²SCAN, with Löwdin's projections of the states", "program": "our DFT code", "known_error": "In our tests on 61 crystals, our DFT code and VASP agreed within 0.05 eV on a centre and 1 point on a share nine times in ten, but another choice of orbitals often changes a share by 10 to 60% of itself, and typically moves a centre by 0.1 eV, or by 0.3 for an early metal's d and 0.7 for a metal's p."}, "notes": ["Our DFT code projects the states on free atoms' orbitals, made orthogonal by Löwdin's method, and our own script averages over energy, so counts and shares are approximate.", "A shell's centre is the mean energy of the middle 80% of its filled states, over all its element's atoms, and its marks are the means around their 10% and 90% points. Its count includes its share of the bonds, so a formally empty shell has one too.", "What a shell has below the lowest energy that is counted, as in the 2s bands of N, O and F, is left out, so its count can be short.", "Energies are from the valence-band top, and states are counted down to −12 eV, or −17 for Ge 4s. A shell may have gaps between its marks, so its centre is a mean and needn't be a level. Weight in a distant band can pull a mark far out, and the centre too.", "The shares of the highest filled and the lowest empty state are means over any states that are degenerate with them. Those within 0.3 eV can differ, since a flatter band nearby can outweigh that state.", "The remaining notes are on the crystal's structure and ground state.", "r²SCAN puts Cu's and Ag's filled d levels too high, so such a compound's gap is typically 1 to 2 eV too narrow, and can close."], "caution": "Some of these results are doubtful; see the notes after them.", "structure": {"cell": {"a": 8.733, "b": 6.578, "c": 7.497, "beta": 112.84}, "sites": [["Ag", "4e", 0, 0.478, 0.25], ["Ge", "4a", 0, 0, 0], ["F", "4e", 0, 0.0503, 0.25], ["F", "8f", 0.0639, 0.2563, -0.0023], ["F", "8f", 0.2082, 0.079, 0.6064]], "relaxed_in": "r²SCAN", "starting_structure": "a calculated one from the Open Quantum Materials Database"}, "values": {"filled_shells": {"Ag 4d": {"electrons_per_atom": 10.0, "centre_eV": -0.47, "lower_mark_eV": -1.6, "upper_mark_eV": -0.1}, "Ge 4s": {"electrons_per_atom": 0.5, "centre_eV": -9.35, "lower_mark_eV": -10.2, "upper_mark_eV": -6.8}, "Ge 4p": {"electrons_per_atom": 0.7, "centre_eV": -6.41, "lower_mark_eV": -8.6, "upper_mark_eV": -4.3}, "F 2p": {"electrons_per_atom": 5.6, "centre_eV": -4.32, "lower_mark_eV": -6.9, "upper_mark_eV": -2.9}}, "shares_within_0.3_eV_of_the_valence_band_top_percent": {"Ag 4d": 88, "F 2p": 11, "the rest": 1}, "shares_within_0.3_eV_of_the_conduction_band_bottom_percent": {"Ge 4s": 24, "F 2p": 9, "Ge 4p": 1, "the rest": 66}, "shares_of_the_highest_filled_state_percent": {"Ag 4d": 87, "F 2p": 12, "the rest": 1}, "shares_of_the_lowest_empty_state_percent": {"Ge 4s": 24, "F 2p": 7, "the rest": 69}}, "ground_state": {"method": "r²SCAN", "program": "our DFT code", "energy_above_hull_meV_per_atom": 18, "magnetic_order": "none"}, "notes_on_the_results": {"notes": ["The rest of the states lies in shells that aren't named, such as most elements' outer s, or in no orbital, as between the atoms. At the conduction-band bottom it is so large that the named shells are a poor description. Most metals' empty p shells aren't projected on, so their neighbours' counts and shares take in part of that weight.", "The remaining notes are on the crystal's structure and ground state.", "The crystal lies 18 meV per atom above another structure of this formula, one from Alexandria in space group C2/c too but with its atoms arranged differently."]}, "run_times": {"this_property": ["Our DFT code, r²SCAN single point with density of states (14 atoms, 100 k-points, 968-point k-mesh for the density of states): 23 s on 16 vCPUs (AMD EPYC)."]}}